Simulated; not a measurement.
{"formula": "CeFe4P12", "space_group": "Im-3", "property": "the elastic constants, and the bulk, shear and Young's moduli", "method": {"name": "small strains, starting from the crystal as relaxed in vdW-DF3-opt2", "program": "VASP 6.6.1", "run_in": "vdW-DF3-opt2", "as_run": ["VASP strained the relaxed crystal, in vdW-DF3-opt2."], "in_general": "The cell is strained slightly along each independent direction, its atoms are relaxed, and the elastic constants are read from the stresses, in the ground state's own method and magnetic order. The moduli are Hill's means for a dense polycrystal at 0 K. They say how a perfect crystal gives at first, and nothing of when it yields or breaks. Our DFT code, VASP or ABINIT gives the forces and stresses, and our own scripts fit the constants to them. Outside our DFT code they also relax the atoms, and they correct VASP's stress for its cutoff."}, "notes": ["VASP strained the relaxed crystal, in vdW-DF3-opt2."], "values": {"bulk_modulus_in_GPa": 164, "shear_modulus_in_GPa": 137, "Young's_modulus_in_GPa": 321}, "structure": {"cell": {"a": 7.766}, "sites": [["Ce", "2a", 0, 0, 0], ["Fe", "8c", 0.25, 0.25, 0.25], ["P", "24g", 0, 0.1519, 0.3503]], "relaxed_in": "vdW-DF3-opt2", "starting_structure": "a calculated one from the Materials Project"}, "notes_on_the_results": {"notes": ["Elastic constants in GPa (atoms relaxed under strains of about 1%): C₁₁ = 362, C₁₂ = 65.4, C₄₄ = 130.", "A polycrystal, by Hill's mean: bulk modulus 164 GPa, shear modulus 137 GPa, Young's modulus 321 GPa, Poisson's ratio 0.17."]}, "run_times": {"this_calculation": ["The learned potential PET-OMat, finite-difference Hessian to precondition DFT's relaxation, 2 runs (17 atoms): 8 s each on 4 vCPUs (Intel Xeon).", "VASP, vdW-DF3-opt2 relaxation in a fixed cell for the elastic constants, 2 runs (17 atoms, 9×9×9 k-mesh, 3 steps): 22 to 35 min each on 32 vCPUs (AMD EPYC).", "Together these used 31 vCPU-hours."]}}